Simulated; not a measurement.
{"formula": "C4H6CuN8", "space_group": "P2_1/c", "property": "magnetic ground state among collinear orders", "method": {"name": "r²SCAN+rVV10", "program": "dft", "known_error": "On insulators without a U in our tests, it told rightly whether a magnet has a net moment or is an antiferromagnet in 124 of 135, missed measured ordered moments by 0.4 μB on average, and gave an order to 9 of 22 that really have none. Its competing phases and elements may have used any of our builds. Put on one zero, their energies agreed within 0.13 meV per atom in nine of ten, but about one magnetic run in fifty ended in another state."}, "notes": ["The moments are spins alone, and a site's is that within a sphere whose radius is about 0.4 of its atom's shortest bond.", "A label such as N1 counts that element's sites, in the structure's order.", "Without a U, the gap in r²SCAN+rVV10 of a compound with moments on an open d shell can be several times too narrow."], "caution": "Some of these results are doubtful; see the notes after them.", "values": {"magnetic_order": "ferromagnetic", "kind_of_order_is_decided_in_this_method": false, "net_moment_μB_per_formula_unit": 1.0, "magnetisation_T": 0.057, "site_moments_μB": {"Cu": 0.67, "N1": 0.03, "N3": 0.03}, "list_of_orders": [{"order": "spins opposed in all of the Cu–Cu pairs at 5.89 Å, none at 6.71 Å and none at 6.74 Å", "energy_meV_per_magnetic_atom": -0.1}, {"order": "spins opposed in half of the Cu–Cu pairs at 5.89 Å, none at 6.71 Å and all at 6.74 Å", "energy_meV_per_magnetic_atom": 0.0}, {"order": "spins opposed in all of the Cu–Cu pairs at 5.89 Å, all at 6.71 Å and none at 6.74 Å", "energy_meV_per_magnetic_atom": 0.0}, {"order": "spins opposed in half of the Cu–Cu pairs at 5.89 Å, none at 6.71 Å and none at 6.74 Å", "energy_meV_per_magnetic_atom": 0.0}, {"order": "parallel spins", "energy_meV_per_magnetic_atom": 0}]}, "structure": {"cell": {"a": 6.709, "b": 9.668, "c": 6.736, "beta": 110.38}, "sites": [["Cu", "2a", 0, 0, 0], ["C", "4e", 0.1375, 0.2133, 0.4071], ["C", "4e", 0.2612, 0.505, 0.0179], ["N", "4e", 0.1141, 0.1667, 0.9052], ["N", "4e", 0.1482, 0.0826, 0.3792], ["N", "4e", 0.2788, 0.5922, 0.5501], ["N", "4e", 0.3565, 0.5941, 0.1282], ["H", "4e", 0.2956, 0.6905, 0.6088], ["H", "4e", 0.3075, 0.5959, 0.4107], ["H", "4e", 0.3938, 0.5317, 0.6522]], "relaxed_in": "r²SCAN+rVV10", "starting_structure": "a measured one from the Crystallography Open Database"}, "ground_state": {"method": "r²SCAN+rVV10", "program": "dft", "energy_above_hull_meV_per_atom": 222}, "notes_on_the_results": {"notes": ["By their coarse meshes of k-points, the list's energies can be several meV off.", "The lowest orders that were compared lie within 1 meV per magnetic atom of each other, so in this method the crystal would order only below about 10 K, if at all, unless other pairs of spins couple more strongly.", "Its volume ends 10% smaller and its cell's c ends 7% shorter than in the measured structure from which it began. The calculation leaves out thermal and zero-point expansion.", "The magnetic order is undecided, since the lowest states are too close to rank with confidence. One of them has opposed spins and no net moment, and the values are for another.", "No state is clearly lower than this one, of those found from 14 collinear starts. The list's distances and energies, per Cu, are from rougher runs with fewer k-points, on the structure relaxed from parallel spins. With the full k-points, and relaxed only where that promised a gain, the best other state lies 0.1 meV per Cu lower. That is so slight that parallel spins are shown by convention. The gap depends on the order: in r²SCAN+rVV10 and on the same k-points, another state, with opposed spins and no net moment, has a gap that is 0.08 eV wider. The list leaves out further states, from 0.0 up."]}}